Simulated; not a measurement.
{"property": "adsorption energy beyond DFT", "adsorbate": "N", "adsorbate_name": "nitrogen atom", "adsorbate_formula": "N", "surface": "bare Al(111)", "series": ["Adsorption of single atoms on bare Al(111), changing the element", "Adsorption of NHx on bare Al(111), changing the number of H", "Adsorption of N on the close-packed faces of bare metals, changing the metal"], "definition": "The energy of the slab with one adsorbate, less those of the relaxed clean slab and the free adsorbate, so that a negative one means binding. It has no zero-point, thermal or spin–orbit term.", "slab": "The slab was cut from the bulk crystal, with 4 atomic layers. The lowest 2 are held at the bulk's places. Its cell has 64 Al, and one adsorbate on one side, which is 0.91 per nm².", "structures": "A value beyond DFT is from single points on r²SCAN+rVV10's lattice and structures, and not at its own minimum. The structure with the adsorbate is the lowest found in which it stays whole, from poses that learned potentials proposed. It is bonded to 3 Al of the surface, in a hollow with no atom of the next layer beneath it.", "methods": {"RPA": "Exact exchange and the RPA's correlation on PBEsol's orbitals, with PAW, cutoffs of 570 eV for the orbitals and 200 eV for the response, and the DFT code's own corrections for that cutoff and for the mesh. It takes the whole slab, without spin, in a cell 20 Å high, with a shifted 2×2 mesh, and the free adsorbate in a box, spin-polarised, with 3 unpaired electrons. The slab has Fermi–Dirac smearing of 0.1 eV.", "the functionals": "Plane-wave PAW DFT, with a dipole correction and Gaussian smearing of 0.2 eV, extrapolated to none. r²SCAN+rVV10 relaxed the slabs at a cutoff of 570 eV with a shifted 2×2 mesh, and their energies are single points with a Γ-centred 3×3 mesh. rev-vdW-DF2, vdW-DF2 and RPBE each relaxed the lowest structure and its references again, with no search of its own (so a looser form may be lower in it) and with the slab scaled to its own lattice, at 510 eV (570 for vdW-DF2). The free adsorbate is in a box, at Γ with 0.01 eV of smearing. The DFT code's cutoffs are the middle of a smooth edge, and its single points have its search for lower electronic states. The slab's runs have no spin, and that with the adsorbate was tested for a magnetic state."}, "known_errors": {"beyond DFT": "This sort of face and adsorbate is unchecked against measurements. Against 14 measured energies of H, O, I, CH₃, CO and NO on late transition metals, RPA erred by 0.12 eV (6%) on average, which met our marks; r²SCAN+rVV10 erred by 0.54 eV (27%) in the same cases. In tests of convergence alone, a finer mesh or a higher response cutoff moved the RPA by 0.01 eV (1%) on average.", "the functionals": "Against 21 measured energies of atoms, CH₃, CO and NO on late transition metals, most at a higher coverage than ours, r²SCAN+rVV10 failed our check. It missed them by 0.55 eV on average (23% of their mean), always binding too strongly, and changes between like cases by 0.14 eV (38%). The other methods' errors in the energies were 20% in rev-vdW-DF2, 8% in vdW-DF2 and 8% in RPBE. For CO and NO alone r²SCAN+rVV10's error was 51%, and it put CO on another site on 4 of 5 metals where it is measured on top. Against the RPA on its own structures, on Cu, Ru, Mo and TiN, r²SCAN+rVV10 bound molecules more strongly by 0.42 eV on average (44%, in 38 cases), and atoms and radicals by 0.45 eV (12%, in 17). rev-vdW-DF2 did so by 21% and 13%. In 70 random cases, two searches that were at least as thorough as this one differed by over 0.05 eV in five (by up to 1.2 eV, or about 50%), and in a sixth only one of them found a minimum with the molecule whole. So a lower structure is missed in a few per cent or more. In 25 cases, 1.3 to 2 times the area moved the energy by 0.02 eV on average (1%), and 0.19 at most. On ten metallic faces two more held layers moved CO's and O's energies by 0.06 eV on average (2%), and by 0.13 at most."}, "adsorption_energy_eV": {"RPA": -6.12, "r²SCAN+rVV10": -6.3, "rev-vdW-DF2": -6.62, "vdW-DF2": -6.59, "RPBE": -6.08}, "agreement": "All the methods agree on the sign.", "structure": {"about": "In Å, from the slab's nearest atom, with z along the outward normal.", "cell_ang": [[11.281, 0.0, 0.0], [-5.641, 9.77, 0.0], [0.0, 0.0, 24.0]], "adsorbate": ["N -1.46 -0.84 0.71"], "nearest_atoms_of_the_slab": ["Al 0.00 0.00 0.00", "Al -1.46 -2.53 0.00", "Al -2.91 0.00 -0.02", "Al 1.41 -2.50 -0.17", "Al -1.47 2.47 -0.21", "Al -4.33 -2.49 -0.21", "Al -0.04 -1.66 -2.44", "Al -1.48 0.79 -2.45", "Al -2.88 -1.64 -2.45", "Al -2.87 -4.91 -0.11"]}, "run_times": ["the RPA on PBEsol's orbitals, in the DFT code (65 atoms): 115 s on one H100.", "the RPA on PBEsol's orbitals, in the DFT code (64 atoms): 89 s on one H200.", "the RPA on PBEsol's orbitals, for the free adsorbate, in the DFT code (1 atoms): 12 s on one H200."]}